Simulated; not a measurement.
{"formula": "Y5Pd4Cu", "space_group": "P4/mmm", "property": "electric field gradients and quadrupole couplings", "method": {"name": "r²SCAN", "program": "our DFT code", "known_error": "In our tests on 74 crystals, 83 quadrupole couplings of various elements lay typically 10% from the measured ones, and within 25% four times in five, though small ones can be far off."}, "notes": ["The gradients are for atoms at rest. Vzz is the tensor's principal value of largest size. A coupling is the size of eQVzz/h, for the isotope's tabulated quadrupole moment Q (Stone, IAEA, INDC(NDS)-0833, 2021). A site's number counts its element's sites in the structure's order."], "caution": "Some of these results are doubtful; see the notes after them.", "values": {"sites": {"Y1": {"Vzz_1e21_V_per_m2": 0.11, "asymmetry": 0.0}, "Y2": {"Vzz_1e21_V_per_m2": null}, "Y3": {"Vzz_1e21_V_per_m2": -0.26, "asymmetry": 0.0}, "Pd1": {"Vzz_1e21_V_per_m2": -0.14, "asymmetry": 0.0, "isotope": "105Pd", "quadrupole_coupling_size_MHz": 2.24, "highest_NQR_line_MHz": 0.671}, "Pd2": {"Vzz_1e21_V_per_m2": -0.62, "asymmetry": 0.0, "isotope": "105Pd", "quadrupole_coupling_size_MHz": 9.86, "highest_NQR_line_MHz": 2.96}, "Cu": {"Vzz_1e21_V_per_m2": 1.29, "asymmetry": 0.0, "Vzz_axis": "along c", "isotope": "63Cu", "quadrupole_coupling_size_MHz": 6.86, "highest_NQR_line_MHz": 3.43}}}, "structure": {"cell": {"a": 3.493, "c": 17.443}, "sites": [["Y", "1a", 0, 0, 0], ["Y", "2g", 0, 0, 0.2009], ["Y", "2g", 0, 0, 0.4016], ["Pd", "2h", 0.5, 0.5, 0.1006], ["Pd", "2h", 0.5, 0.5, 0.3009], ["Cu", "1d", 0.5, 0.5, 0.5]], "relaxed_in": "r²SCAN", "starting_structure": "a calculated one from the Alexandria database"}, "ground_state": {"method": "r²SCAN", "program": "our DFT code", "energy_above_hull_meV_per_atom": 36, "magnetic_order": "none"}, "notes_on_the_results": {"notes": ["In 10²¹ V/m², Vzz comes out as +0.13 (asymmetry 0.00) at Y2. That isn't given as a value, since it changes much with the k-points.", "By Löwdin's projections, Cu's d orbitals hold 9.70 electrons, and dxy + dx²−y² − (dxz + dyz)/2 − dz² is −0.01, with z along the axis of Vzz. These counts move charge from anions to cations, so they compare only between sites with like neighbours, and to about 0.03 electron. A positive imbalance makes Vzz more positive, but uneven p orbitals, which aren't counted, often outweigh it.", "The gradient at Pd1 and Pd2 is what is left of large parts that cancel. In our repeats of gradients over 0.3 × 10²¹ V/m² that passed our other checks, our DFT code's and VASP's sizes differed by over a quarter at 3 of 36 sites of Pd and 12 of 55 of Pt.", "At Y1, Y3, Pd1 and Pd2, a coarser mesh of k-points may change the gradient by up to a quarter, or by 0.04 × 10²¹ V/m² where it is small."]}, "run_times": {"this_property": ["Our DFT code, r²SCAN single point with electric field gradients, 2 runs (10 atoms): 17 s (900 k-points) and 20 s (1,944 k-points) on 16 vCPUs.", "Our DFT code, r²SCAN single point (10 atoms, 392 k-points): 36 s on 4 vCPUs (AMD EPYC).", "Together these used 12 vCPU-minutes."]}}